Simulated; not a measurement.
{"material": "monolayer SnS₂ on Pd(110)", "family": "contacts to monolayer semiconductors", "design": {"channel": "SnS2", "contact": "Pd", "face": "(110)"}, "system": "monolayer SnS₂ on Pd(110)", "channel": "SnS₂", "contact": "Pd", "contact_structure": "fcc", "contact_face": "(110)", "method": "One unstrained sheet on a slab of the contact, relaxed in r²SCAN+rVV10 by our DFT code, with 0.1 eV of Gaussian smearing, from a structure that the learned potential PET-MAD had chosen and relaxed. The free sheet's HSE06 band edges, with spin–orbit shifts from r²SCAN in VASP, are placed by the electrostatic potential at the sheet's innermost atoms. The values are the cells' weighted mean.", "check_against_measurements": {"summary": "Against published spectra of 18 monolayers on clean conductors (such as those of Bruix et al.), hole barriers were 0.20 eV off (root mean square, and 0.64 at worst), and the change from one channel to another 0.13 eV off, while three monolayer transistors' electron barriers (Xing et al. and Liu et al.) were 0.16 to 0.63 eV under the calculated ones. The change from one contact to another is much less sure: in those spectra it was 0.23 eV off, no better than predicting no change (0.20), and in devices, mostly of thicker flakes that were calculated as one sheet, it was 0.34 eV off against 0.42, a gain that rests on one laboratory's series, with only 5 of 14 large calculated changes measured at half their size or more. One more measured contact gave no result, as its relaxation didn't settle. A later comparison, with one spectrum each of MoSSe, WSSe, PtTe₂, phosphorene, arsenene and PbI₂ (such as that of Sakano et al.), was worse: their hole barriers were 0.38 eV off (0.73 for phosphorene), and a change of channel 0.41 eV, against 0.73 for predicting none. Beyond those, only the dichalcogenides of Mo and W, PtSe₂, InSe and GaSe were compared. The other properties, the metallic compounds and most of the other contacts weren't.", "properties": {"electron barrier": {"bar": "missed, with an error of 0.23 eV in a change of contact in spectra, against 0.20 for predicting no change, though it met the bar in devices and, over all the spectra, for a change of channel", "least_change_taken_as_resolved": "0.45 eV"}, "hole barrier": {"bar": "missed, with an error of 0.23 eV in a change of contact in spectra, against 0.20 for predicting no change, though it met the bar in devices and, over all the spectra, for a change of channel", "least_change_taken_as_resolved": "0.45 eV"}}, "failed": {"a barrier's change between two contacts, against spectra": "an error in a change of 0.23 eV, against a bar of 0.40 and 0.20 for predicting no change, though it beat that against devices"}}, "limits": "This is an ideal, clean and static contact to an undoped sheet, unlike a metal that is evaporated straight onto one. The free sheet's edges are moved rigidly, which leaves out the contact's screening of the gap and the mixing of their states. Barriers read from transistors can be far lower. Only pure Fe, Co and Ni have spin, and no charge density wave is looked for, though a contact's free top layer can relax into one. The sheet can shift one thin slab's work function by up to about 0.3 eV.", "caution": "Some of these results are doubtful; see the notes after them.", "definitions": "The electron barrier is the sheet's conduction edge less the Fermi level, and the hole barrier the Fermi level less its valence edge. The spacing is between the two facing planes of atoms. The work of separation parts the two without letting either relax.", "free_sheet": {"structure": "1T", "lattice_A": [3.655, 3.655], "ionisation_energy_eV": 7.399, "electron_affinity_eV": 4.935}, "values": {"electron_barrier_eV": 0.39, "hole_barrier_eV": 2.073, "work_function_of_slab_underside_eV": 4.84, "vacuum_level_change_on_adding_sheet_eV": 0.455, "rigid_work_of_separation_J_per_m2": 1.906, "spacing_between_outer_planes_A": 1.871}, "cells": [{"contact_thickness": "6 planes", "contact_strains": [0.0171, -0.0124], "area_A2": 150.42, "weight": 0.5, "values": {"electron_barrier_eV": 0.392, "hole_barrier_eV": 2.072, "work_function_of_slab_underside_eV": 4.805, "vacuum_level_change_on_adding_sheet_eV": 0.491, "rigid_work_of_separation_J_per_m2": 1.944, "spacing_between_outer_planes_A": 1.878}, "largest_force_eV_per_A": 0.029, "structure_from_learned_potential": {"cell_A": [[-1.828, 9.496, 0.0], [-14.621, -6.331, 0.0], [0.0, 0.0, 25.808]], "symbols": ["Sn", "S", "S", "Sn", "S", "S", "Sn", "S", "S", "Sn", "S", "S", "Sn", "S", "S", "Sn", "S", "S", "Sn", "S", "S", "Sn", "S", "S", "Sn", "S", "S", "Sn", "S", "S", "Sn", "S", "S", "Sn", "S", "S", "Sn", "S", "S", "Pd", "Pd", "Pd", "Pd", "Pd", "Pd", "Pd", "Pd", "Pd", "Pd", "Pd", "Pd", "Pd", "Pd", "Pd", "Pd", "Pd", "Pd", "Pd", "Pd", "Pd", "Pd", "Pd", "Pd", "Pd", "Pd", "Pd", "Pd", "Pd", "Pd", "Pd", "Pd", "Pd", "Pd", "Pd", "Pd", "Pd", "Pd", "Pd", "Pd", "Pd", "Pd", "Pd", "Pd", "Pd", "Pd", "Pd", "Pd", "Pd", "Pd", "Pd", "Pd", "Pd", "Pd", "Pd", "Pd", "Pd", "Pd", "Pd", "Pd", "Pd", "Pd", "Pd", "Pd", "Pd", "Pd", "Pd", "Pd", "Pd", "Pd", "Pd", "Pd", "Pd", "Pd", "Pd", "Pd", "Pd", "Pd", "Pd", "Pd", "Pd", "Pd", "Pd", "Pd"], "positions_A": [[-27.83, -4.001, 17.265], [-27.828, -1.877, 18.706], [-25.91, -3.006, 15.497], [-29.643, -0.83, 17.27], [-29.672, 1.291, 18.721], [-27.914, 0.284, 15.599], [-24.197, -3.937, 17.326], [-24.189, -1.823, 18.739], [-22.3, -2.927, 15.873], [-26.019, -0.814, 17.187], [-26.041, 1.283, 18.692], [-24.038, 0.18, 15.444], [-27.861, 2.353, 17.286], [-27.833, 4.473, 18.748], [-26.094, 3.477, 15.71], [-22.384, -0.761, 17.298], [-22.363, 1.339, 18.74], [-20.482, 0.236, 15.872], [-24.197, 2.381, 17.232], [-24.208, 4.477, 18.766], [-22.249, 3.524, 15.556], [-18.658, -0.787, 17.409], [-18.696, 1.357, 18.782], [-16.924, 0.234, 15.722], [-20.553, 2.4, 17.285], [-20.489, 4.477, 18.778], [-18.68, 3.365, 15.769], [-22.328, 5.553, 17.395], [-22.372, 7.681, 18.808], [-20.553, 6.625, 15.74], [-15.028, -0.84, 17.207], [-15.019, 1.265, 18.732], [-13.209, 0.28, 15.55], [-16.828, 2.349, 17.324], [-16.866, 4.482, 18.725], [-15.048, 3.362, 15.622], [-18.699, 5.528, 17.229], [-18.638, 7.607, 18.751], [-16.852, 6.542, 15.593], [-0.016, 0.028, 13.795], [-0.96, 4.743, 13.792], [-2.476, 1.093, 13.722], [-3.386, 5.874, 13.808], [-4.975, 2.112, 13.979], [-6.522, -1.387, 13.997], [-5.861, 6.969, 13.693], [-7.427, 3.38, 13.682], [-8.984, -0.227, 13.672], [-10.59, -3.841, 13.743], [-9.906, 4.608, 13.997], [-11.375, 1.17, 14.174], [-13.102, -2.691, 13.912], [-14.017, 1.977, 13.92], [-12.603, -5.114, 12.448], [-13.476, -0.285, 12.486], [-0.442, 2.403, 12.425], [-1.356, 7.104, 12.435], [-2.965, 3.46, 12.455], [-4.53, -0.146, 12.438], [-3.828, 8.248, 12.42], [-5.388, 4.596, 12.44], [-6.958, 1.004, 12.425], [-8.544, -2.592, 12.429], [-7.926, 5.767, 12.446], [-9.495, 2.175, 12.455], [-11.071, -1.434, 12.479], [-11.95, 3.28, 12.461], [-10.574, -3.844, 11.077], [-11.488, 0.904, 11.077], [-13.054, -2.713, 11.077], [-13.968, 2.035, 11.077], [-0.914, 4.748, 11.077], [-2.48, 1.13, 11.077], [0.0, 0.0, 11.077], [-3.394, 5.879, 11.077], [-4.961, 2.261, 11.077], [-6.527, -1.357, 11.077], [-5.874, 7.009, 11.077], [-7.441, 3.392, 11.077], [-9.008, -0.226, 11.077], [-9.921, 4.522, 11.077], [-8.551, -2.6, 9.689], [-9.464, 2.148, 9.689], [-11.031, -1.47, 9.689], [-11.945, 3.279, 9.689], [-13.511, -0.339, 9.689], [-0.457, 2.374, 9.689], [-12.597, -5.087, 9.689], [-1.371, 7.122, 9.689], [-2.937, 3.505, 9.689], [-4.504, -0.113, 9.689], [-3.851, 8.253, 9.689], [-5.418, 4.635, 9.689], [-6.984, 1.018, 9.689], [-7.898, 5.766, 9.689], [-6.527, -1.357, 8.264], [-7.441, 3.392, 8.264], [-9.008, -0.226, 8.264], [-9.921, 4.522, 8.264], [-11.488, 0.904, 8.264], [-13.054, -2.713, 8.264], [-10.574, -3.844, 8.264], [-13.968, 2.035, 8.264], [-0.914, 4.748, 8.264], [-2.48, 1.13, 8.264], [-1.828, 9.496, 8.264], [-3.394, 5.879, 8.264], [-4.961, 2.261, 8.264], [-5.874, 7.009, 8.264], [-4.504, -0.113, 7.0], [-5.418, 4.635, 7.0], [-6.984, 1.018, 7.0], [-7.898, 5.766, 7.0], [-9.464, 2.148, 7.0], [-11.031, -1.47, 7.0], [-8.551, -2.6, 7.0], [-11.945, 3.279, 7.0], [-13.511, -0.339, 7.0], [-0.457, 2.374, 7.0], [-12.597, -5.087, 7.0], [-1.371, 7.122, 7.0], [-2.937, 3.505, 7.0], [-3.851, 8.253, 7.0]]}, "structure_after_dft": {"cell_A": [[-1.828, 9.496, 0.0], [-14.621, -6.331, 0.0], [0.0, 0.0, 25.808]], "symbols": ["Sn", "S", "S", "Sn", "S", "S", "Sn", "S", "S", "Sn", "S", "S", "Sn", "S", "S", "Sn", "S", "S", "Sn", "S", "S", "Sn", "S", "S", "Sn", "S", "S", "Sn", "S", "S", "Sn", "S", "S", "Sn", "S", "S", "Sn", "S", "S", "Pd", "Pd", "Pd", "Pd", "Pd", "Pd", "Pd", "Pd", "Pd", "Pd", "Pd", "Pd", "Pd", "Pd", "Pd", "Pd", "Pd", "Pd", "Pd", "Pd", "Pd", "Pd", "Pd", "Pd", "Pd", "Pd", "Pd", "Pd", "Pd", "Pd", "Pd", "Pd", "Pd", "Pd", "Pd", "Pd", "Pd", "Pd", "Pd", "Pd", "Pd", "Pd", "Pd", "Pd", "Pd", "Pd", "Pd", "Pd", "Pd", "Pd", "Pd", "Pd", "Pd", "Pd", "Pd", "Pd", "Pd", "Pd", "Pd", "Pd", "Pd", "Pd", "Pd", "Pd", "Pd", "Pd", "Pd", "Pd", "Pd", "Pd", "Pd", "Pd", "Pd", "Pd", "Pd", "Pd", "Pd", "Pd", "Pd", "Pd", "Pd", "Pd", "Pd", "Pd"], "positions_A": [[-27.745, -3.928, 17.268], [-27.749, -1.801, 18.719], [-25.845, -2.803, 15.62], [-29.572, -0.787, 17.274], [-29.596, 1.348, 18.719], [-27.816, 0.305, 15.647], [-24.13, -3.862, 17.301], [-24.112, -1.749, 18.743], [-22.254, -2.845, 15.853], [-25.942, -0.727, 17.227], [-25.954, 1.377, 18.71], [-24.037, 0.313, 15.588], [-27.78, 2.425, 17.279], [-27.753, 4.55, 18.745], [-25.992, 3.524, 15.744], [-22.311, -0.698, 17.293], [-22.279, 1.398, 18.739], [-20.426, 0.296, 15.847], [-24.121, 2.443, 17.243], [-24.136, 4.537, 18.747], [-22.262, 3.498, 15.644], [-18.591, -0.768, 17.36], [-18.627, 1.371, 18.75], [-16.838, 0.217, 15.687], [-20.471, 2.443, 17.267], [-20.403, 4.518, 18.746], [-18.586, 3.417, 15.748], [-22.261, 5.586, 17.352], [-22.298, 7.712, 18.772], [-20.502, 6.606, 15.709], [-14.942, -0.789, 17.213], [-14.939, 1.315, 18.729], [-13.078, 0.382, 15.591], [-16.754, 2.372, 17.309], [-16.8, 4.512, 18.718], [-14.97, 3.367, 15.628], [-18.608, 5.566, 17.208], [-18.572, 7.645, 18.728], [-16.72, 6.619, 15.605], [0.025, 0.054, 13.808], [-0.934, 4.714, 13.785], [-2.468, 1.103, 13.712], [-3.351, 5.892, 13.795], [-4.937, 2.216, 13.878], [-6.498, -1.373, 13.92], [-5.846, 6.984, 13.672], [-7.432, 3.389, 13.66], [-8.998, -0.231, 13.67], [-10.594, -3.884, 13.761], [-9.892, 4.576, 13.929], [-11.444, 0.955, 13.94], [-13.045, -2.66, 13.892], [-14.006, 1.954, 13.888], [-12.603, -5.106, 12.44], [-13.499, -0.318, 12.453], [-0.429, 2.396, 12.43], [-1.359, 7.114, 12.433], [-2.938, 3.477, 12.445], [-4.512, -0.133, 12.443], [-3.813, 8.256, 12.427], [-5.38, 4.615, 12.44], [-6.959, 1.009, 12.444], [-8.55, -2.6, 12.456], [-7.918, 5.77, 12.44], [-9.5, 2.165, 12.446], [-11.061, -1.471, 12.447], [-11.957, 3.273, 12.472], [-10.574, -3.844, 11.06], [-11.488, 0.904, 11.06], [-13.054, -2.713, 11.06], [-13.968, 2.035, 11.06], [-0.914, 4.748, 11.06], [-2.48, 1.13, 11.06], [0.0, 0.0, 11.06], [-3.394, 5.879, 11.06], [-4.961, 2.261, 11.06], [-6.527, -1.357, 11.06], [-5.874, 7.009, 11.06], [-7.441, 3.392, 11.06], [-9.008, -0.226, 11.06], [-9.921, 4.522, 11.06], [-8.551, -2.6, 9.699], [-9.464, 2.148, 9.699], [-11.031, -1.47, 9.699], [-11.945, 3.279, 9.699], [-13.511, -0.339, 9.699], [-0.457, 2.374, 9.699], [-12.597, -5.087, 9.699], [-1.371, 7.122, 9.699], [-2.937, 3.505, 9.699], [-4.504, -0.113, 9.699], [-3.851, 8.253, 9.699], [-5.418, 4.635, 9.699], [-6.984, 1.018, 9.699], [-7.898, 5.766, 9.699], [-6.527, -1.357, 8.27], [-7.441, 3.392, 8.27], [-9.008, -0.226, 8.27], [-9.921, 4.522, 8.27], [-11.488, 0.904, 8.27], [-13.054, -2.713, 8.27], [-10.574, -3.844, 8.27], [-13.968, 2.035, 8.27], [-0.914, 4.748, 8.27], [-2.48, 1.13, 8.27], [-1.828, 9.496, 8.27], [-3.394, 5.879, 8.27], [-4.961, 2.261, 8.27], [-5.874, 7.009, 8.27], [-4.504, -0.113, 7.029], [-5.418, 4.635, 7.029], [-6.984, 1.018, 7.029], [-7.898, 5.766, 7.029], [-9.464, 2.148, 7.029], [-11.031, -1.47, 7.029], [-8.551, -2.6, 7.029], [-11.945, 3.279, 7.029], [-13.511, -0.339, 7.029], [-0.457, 2.374, 7.029], [-12.597, -5.087, 7.029], [-1.371, 7.122, 7.029], [-2.937, 3.505, 7.029], [-3.851, 8.253, 7.029]]}}, {"contact_thickness": "7 planes", "contact_strains": [0.0171, -0.0124], "area_A2": 150.42, "weight": 0.5, "values": {"electron_barrier_eV": 0.389, "hole_barrier_eV": 2.075, "work_function_of_slab_underside_eV": 4.874, "vacuum_level_change_on_adding_sheet_eV": 0.419, "rigid_work_of_separation_J_per_m2": 1.867, "spacing_between_outer_planes_A": 1.865}, "largest_force_eV_per_A": 0.025, "structure_from_learned_potential": {"cell_A": [[-1.828, 9.496, 0.0], [-14.621, -6.331, 0.0], [0.0, 0.0, 27.202]], "symbols": ["Sn", "S", "S", "Sn", "S", "S", "Sn", "S", "S", "Sn", "S", "S", "Sn", "S", "S", "Sn", "S", "S", "Sn", "S", "S", "Sn", "S", "S", "Sn", "S", "S", "Sn", "S", "S", "Sn", "S", "S", "Sn", "S", "S", "Sn", "S", "S", "Pd", "Pd", "Pd", "Pd", "Pd", "Pd", "Pd", "Pd", "Pd", "Pd", "Pd", "Pd", "Pd", "Pd", "Pd", "Pd", "Pd", "Pd", "Pd", "Pd", "Pd", "Pd", "Pd", "Pd", "Pd", "Pd", "Pd", "Pd", "Pd", "Pd", "Pd", "Pd", "Pd", "Pd", "Pd", "Pd", "Pd", "Pd", "Pd", "Pd", "Pd", "Pd", "Pd", "Pd", "Pd", "Pd", "Pd", "Pd", "Pd", "Pd", "Pd", "Pd", "Pd", "Pd", "Pd", "Pd", "Pd", "Pd", "Pd", "Pd", "Pd", "Pd", "Pd", "Pd", "Pd", "Pd", "Pd", "Pd", "Pd", "Pd", "Pd", "Pd", "Pd", "Pd", "Pd", "Pd", "Pd", "Pd", "Pd", "Pd", "Pd", "Pd", "Pd", "Pd", "Pd", "Pd", "Pd", "Pd", "Pd", "Pd", "Pd", "Pd", "Pd", "Pd", "Pd", "Pd", "Pd", "Pd"], "positions_A": [[-21.974, 1.672, 18.565], [-21.997, 3.771, 20.066], [-19.99, 2.669, 16.83], [-23.817, 4.841, 18.659], [-23.79, 6.959, 20.123], [-22.048, 5.966, 17.088], [-18.339, 1.726, 18.689], [-18.323, 3.827, 20.129], [-16.438, 2.72, 17.263], [-20.152, 4.869, 18.612], [-20.168, 6.962, 20.148], [-18.203, 6.012, 16.942], [-21.981, 8.048, 18.703], [-21.976, 10.159, 20.122], [-20.08, 9.06, 17.26], [-16.51, 4.885, 18.676], [-16.446, 6.964, 20.168], [-14.638, 5.843, 17.156], [-18.285, 8.04, 18.784], [-18.329, 10.165, 20.202], [-16.508, 9.113, 17.131], [-12.785, 4.832, 18.714], [-12.818, 6.967, 20.11], [-11.008, 5.849, 17.004], [-14.655, 8.009, 18.617], [-14.59, 10.09, 20.137], [-12.812, 9.02, 16.973], [-16.442, 11.196, 18.803], [-16.48, 13.339, 20.176], [-14.709, 12.215, 17.11], [-9.167, 4.815, 18.641], [-9.164, 6.938, 20.082], [-7.245, 5.81, 16.868], [-10.977, 7.986, 18.646], [-11.004, 10.106, 20.097], [-9.249, 9.104, 16.976], [-12.812, 11.137, 18.588], [-12.798, 13.243, 20.113], [-10.997, 12.262, 16.922], [0.013, -0.039, 15.081], [-0.93, 4.604, 15.367], [-2.472, 1.1, 15.381], [-3.377, 5.866, 15.067], [-4.931, 2.254, 15.054], [-6.539, -1.367, 15.13], [-5.852, 7.092, 15.382], [-7.333, 3.643, 15.548], [-9.057, -0.204, 15.293], [-10.604, -3.821, 15.182], [-9.973, 4.474, 15.303], [-11.537, 0.908, 15.18], [-13.055, -2.739, 15.113], [-13.97, 2.022, 15.197], [-12.577, -5.092, 13.816], [-13.539, -0.383, 13.849], [-0.483, 2.342, 13.833], [-1.34, 7.083, 13.833], [-2.909, 3.492, 13.818], [-4.496, -0.107, 13.823], [-3.878, 8.254, 13.839], [-5.448, 4.661, 13.85], [-7.024, 1.051, 13.874], [-8.56, -2.628, 13.844], [-7.902, 5.766, 13.853], [-9.429, 2.204, 13.882], [-11.017, -1.44, 13.82], [-11.934, 3.26, 13.831], [-10.574, -3.844, 12.452], [-11.488, 0.904, 12.452], [-13.054, -2.713, 12.452], [-13.968, 2.035, 12.452], [-0.914, 4.748, 12.452], [-2.48, 1.13, 12.452], [0.0, 0.0, 12.452], [-3.394, 5.879, 12.452], [-4.961, 2.261, 12.452], [-6.527, -1.357, 12.452], [-5.874, 7.009, 12.452], [-7.441, 3.392, 12.452], [-9.008, -0.226, 12.452], [-9.921, 4.522, 12.452], [-8.551, -2.6, 11.078], [-9.464, 2.148, 11.078], [-11.031, -1.47, 11.078], [-11.945, 3.279, 11.078], [-13.511, -0.339, 11.078], [-0.457, 2.374, 11.078], [-12.597, -5.087, 11.078], [-1.371, 7.122, 11.078], [-2.937, 3.505, 11.078], [-4.504, -0.113, 11.078], [-3.851, 8.253, 11.078], [-5.418, 4.635, 11.078], [-6.984, 1.018, 11.078], [-7.898, 5.766, 11.078], [-6.527, -1.357, 9.695], [-7.441, 3.392, 9.695], [-9.008, -0.226, 9.695], [-9.921, 4.522, 9.695], [-11.488, 0.904, 9.695], [-13.054, -2.713, 9.695], [-10.574, -3.844, 9.695], [-13.968, 2.035, 9.695], [-0.914, 4.748, 9.695], [-2.48, 1.13, 9.695], [-1.828, 9.496, 9.695], [-3.394, 5.879, 9.695], [-4.961, 2.261, 9.695], [-5.874, 7.009, 9.695], [-4.504, -0.113, 8.273], [-5.418, 4.635, 8.273], [-6.984, 1.018, 8.273], [-7.898, 5.766, 8.273], [-9.464, 2.148, 8.273], [-11.031, -1.47, 8.273], [-8.551, -2.6, 8.273], [-11.945, 3.279, 8.273], [-13.511, -0.339, 8.273], [-0.457, 2.374, 8.273], [-12.597, -5.087, 8.273], [-1.371, 7.122, 8.273], [-2.937, 3.505, 8.273], [-3.851, 8.253, 8.273], [-2.48, 1.13, 7.0], [-3.394, 5.879, 7.0], [-4.961, 2.261, 7.0], [-5.874, 7.009, 7.0], [-7.441, 3.392, 7.0], [-9.008, -0.226, 7.0], [-6.527, -1.357, 7.0], [-9.921, 4.522, 7.0], [-11.488, 0.904, 7.0], [-13.054, -2.713, 7.0], [-10.574, -3.844, 7.0], [-13.968, 2.035, 7.0], [-0.914, 4.748, 7.0], [-1.828, 9.496, 7.0]]}, "structure_after_dft": {"cell_A": [[-1.828, 9.496, 0.0], [-14.621, -6.331, 0.0], [0.0, 0.0, 27.202]], "symbols": ["Sn", "S", "S", "Sn", "S", "S", "Sn", "S", "S", "Sn", "S", "S", "Sn", "S", "S", "Sn", "S", "S", "Sn", "S", "S", "Sn", "S", "S", "Sn", "S", "S", "Sn", "S", "S", "Sn", "S", "S", "Sn", "S", "S", "Sn", "S", "S", "Pd", "Pd", "Pd", "Pd", "Pd", "Pd", "Pd", "Pd", "Pd", "Pd", "Pd", "Pd", "Pd", "Pd", "Pd", "Pd", "Pd", "Pd", "Pd", "Pd", "Pd", "Pd", "Pd", "Pd", "Pd", "Pd", "Pd", "Pd", "Pd", "Pd", "Pd", "Pd", "Pd", "Pd", "Pd", "Pd", "Pd", "Pd", "Pd", "Pd", "Pd", "Pd", "Pd", "Pd", "Pd", "Pd", "Pd", "Pd", "Pd", "Pd", "Pd", "Pd", "Pd", "Pd", "Pd", "Pd", "Pd", "Pd", "Pd", "Pd", "Pd", "Pd", "Pd", "Pd", "Pd", "Pd", "Pd", "Pd", "Pd", "Pd", "Pd", "Pd", "Pd", "Pd", "Pd", "Pd", "Pd", "Pd", "Pd", "Pd", "Pd", "Pd", "Pd", "Pd", "Pd", "Pd", "Pd", "Pd", "Pd", "Pd", "Pd", "Pd", "Pd", "Pd", "Pd", "Pd", "Pd", "Pd"], "positions_A": [[-21.895, 1.769, 18.609], [-21.91, 3.875, 20.089], [-19.988, 2.801, 16.963], [-23.732, 4.924, 18.662], [-23.709, 7.046, 20.127], [-21.957, 6.029, 17.116], [-18.265, 1.801, 18.678], [-18.233, 3.899, 20.121], [-16.381, 2.796, 17.231], [-20.076, 4.942, 18.617], [-20.092, 7.035, 20.128], [-18.208, 6.003, 17.02], [-21.91, 8.133, 18.687], [-21.894, 10.245, 20.128], [-20.036, 9.151, 17.236], [-16.427, 4.943, 18.65], [-16.353, 7.019, 20.127], [-14.54, 5.91, 17.128], [-18.214, 8.087, 18.736], [-18.254, 10.213, 20.157], [-16.456, 9.114, 17.088], [-12.704, 4.87, 18.685], [-12.751, 7.011, 20.088], [-10.917, 5.865, 17.001], [-14.565, 8.065, 18.582], [-14.521, 10.143, 20.104], [-12.673, 9.107, 16.976], [-16.372, 11.229, 18.742], [-16.407, 13.369, 20.129], [-14.617, 12.217, 17.062], [-9.076, 4.898, 18.646], [-9.084, 7.028, 20.097], [-7.176, 6.019, 17.002], [-10.9, 8.043, 18.648], [-10.932, 10.176, 20.091], [-9.146, 9.136, 17.02], [-12.725, 11.204, 18.582], [-12.72, 13.306, 20.104], [-10.859, 12.369, 16.968], [0.026, -0.027, 15.056], [-0.894, 4.69, 15.278], [-2.444, 1.113, 15.313], [-3.38, 5.872, 15.044], [-4.939, 2.249, 15.055], [-6.541, -1.403, 15.147], [-5.832, 7.071, 15.328], [-7.38, 3.454, 15.342], [-8.999, -0.17, 15.279], [-10.557, -3.79, 15.197], [-9.957, 4.444, 15.276], [-11.512, 0.88, 15.172], [-13.046, -2.736, 15.096], [-13.936, 2.039, 15.186], [-12.561, -5.087, 13.81], [-13.514, -0.368, 13.827], [-0.465, 2.354, 13.821], [-1.335, 7.098, 13.819], [-2.912, 3.495, 13.821], [-4.502, -0.114, 13.834], [-3.87, 8.258, 13.818], [-5.45, 4.654, 13.825], [-7.012, 1.019, 13.828], [-8.557, -2.618, 13.822], [-7.906, 5.76, 13.853], [-9.449, 2.171, 13.838], [-11.005, -1.448, 13.813], [-11.934, 3.271, 13.817], [-10.574, -3.844, 12.445], [-11.488, 0.904, 12.445], [-13.054, -2.713, 12.445], [-13.968, 2.035, 12.445], [-0.914, 4.748, 12.445], [-2.48, 1.13, 12.445], [0.0, 0.0, 12.445], [-3.394, 5.879, 12.445], [-4.961, 2.261, 12.445], [-6.527, -1.357, 12.445], [-5.874, 7.009, 12.445], [-7.441, 3.392, 12.445], [-9.008, -0.226, 12.445], [-9.921, 4.522, 12.445], [-8.551, -2.6, 11.067], [-9.464, 2.148, 11.067], [-11.031, -1.47, 11.067], [-11.945, 3.279, 11.067], [-13.511, -0.339, 11.067], [-0.457, 2.374, 11.067], [-12.597, -5.087, 11.067], [-1.371, 7.122, 11.067], [-2.937, 3.505, 11.067], [-4.504, -0.113, 11.067], [-3.851, 8.253, 11.067], [-5.418, 4.635, 11.067], [-6.984, 1.018, 11.067], [-7.898, 5.766, 11.067], [-6.527, -1.357, 9.705], [-7.441, 3.392, 9.705], [-9.008, -0.226, 9.705], [-9.921, 4.522, 9.705], [-11.488, 0.904, 9.705], [-13.054, -2.713, 9.705], [-10.574, -3.844, 9.705], [-13.968, 2.035, 9.705], [-0.914, 4.748, 9.705], [-2.48, 1.13, 9.705], [-1.828, 9.496, 9.705], [-3.394, 5.879, 9.705], [-4.961, 2.261, 9.705], [-5.874, 7.009, 9.705], [-4.504, -0.113, 8.28], [-5.418, 4.635, 8.28], [-6.984, 1.018, 8.28], [-7.898, 5.766, 8.28], [-9.464, 2.148, 8.28], [-11.031, -1.47, 8.28], [-8.551, -2.6, 8.28], [-11.945, 3.279, 8.28], [-13.511, -0.339, 8.28], [-0.457, 2.374, 8.28], [-12.597, -5.087, 8.28], [-1.371, 7.122, 8.28], [-2.937, 3.505, 8.28], [-3.851, 8.253, 8.28], [-2.48, 1.13, 7.031], [-3.394, 5.879, 7.031], [-4.961, 2.261, 7.031], [-5.874, 7.009, 7.031], [-7.441, 3.392, 7.031], [-9.008, -0.226, 7.031], [-6.527, -1.357, 7.031], [-9.921, 4.522, 7.031], [-11.488, 0.904, 7.031], [-13.054, -2.713, 7.031], [-10.574, -3.844, 7.031], [-13.968, 2.035, 7.031], [-0.914, 4.748, 7.031], [-1.828, 9.496, 7.031]]}}], "notes_on_the_results": {"notes": ["the sheet is chemically bound, by over 1 J/m², so mixed states may lie in its gap, and the barriers only say where the free sheet's edges would lie"]}, "run_times": ["starting structure from the learned potential PET-MAD, 2 runs (123 to 137 atoms): 83 to 134 s each on 16 vCPUs (AMD EPYC, Intel Xeon).", "r²SCAN+rVV10 relaxation in our DFT code, 2 runs (123 to 137 atoms): 2,429 to 3,365 s each on 60 vCPUs (AMD EPYC, Intel Xeon).", "r²SCAN+rVV10 single point in our DFT code, 2 runs (123 to 137 atoms): 209 to 214 s each on 60 vCPUs (AMD EPYC).", "r²SCAN+rVV10 single points on the whole and its two parts in our DFT code, 2 runs (123 to 137 atoms): 429 to 1,220 s each on 60 vCPUs (AMD EPYC, Intel Xeon)."]}